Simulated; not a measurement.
{"formula": "Nb2SiC", "space_group": "P6_3/mmc", "property": "relaxed structure and formation energy", "method": {"name": "r²SCAN", "program": "dft", "known_error": "On alloys and other crystals with few anions or none in our tests, it missed measured formation enthalpies by 0.05 eV per atom and volumes by 1.5% on average. Its competing phases and elements may have used one too. Put on one zero, their energies agreed within 0.13 meV per atom in nine of ten, but about one magnetic run in fifty ended in another state."}, "notes": ["A learned potential took the relaxation's first steps, and DFT finished it. No distortion of lower symmetry was looked for, except any that an order of spins or orbitals brings, so the crystal may be unstable against one.", "The hull is built from a list of measured and predicted phases of these elements, in the same method. Most of those were relaxed by a learned potential and then loosely by DFT, which in a few left the potential's cell as it was.", "In our tests the cohesive energies of 22 transition metals missed by 0.4 eV per atom on average, and a compound carries its elements' errors in proportion.", "The states at the Fermi level are averaged over about 0.1 eV.", "The formation energy is relative to bcc Nb, diamond Si and graphite.", "Our list of phases has no other structure of this formula, so none was compared."], "values": {"formation_energy_eV_per_atom": -0.609, "energy_above_hull_meV_per_atom": 65, "cohesive_energy_eV_per_atom": 6.9, "band_gap_eV": 0.0, "states_at_fermi_level_per_eV_per_atom": 0.3, "unenhanced_sommerfeld_coefficient_mJ_per_K2_per_mol_of_atoms": 0.71, "density_g_per_cm3": 6.74, "volume_Å3_per_atom": 13.92, "magnetic_order": "none", "dimensions_of_bonding": 3, "is_polar": false, "nearest_neighbours_Å": {"Nb–C": 2.21, "Nb–Si": 2.65}, "neighbours": {"Nb": "3 C at 2.21 Å, 3 Si at 2.65 Å and 9 Nb (3 at 3.03 and 6 at 3.23 Å)", "Si": "6 Nb at 2.65 Å [trigonal prism]", "C": "6 Nb at 2.21 Å [CNb₆ octahedron, angles 86 to 94°]"}, "shortest_distances_of_other_pairs_Å": {"Si–Si": 3.23}, "lowest_mixture_of_other_formulas": [{"formula": "Nb10Si6C", "space_group": "P-31m", "share_of_atoms": 0.531, "formation_energy_eV_per_atom": -0.747, "structure_is_by_analogy": true}, {"formula": "Nb6C5", "space_group": "C2/m", "share_of_atoms": 0.344, "formation_energy_eV_per_atom": -0.699, "structure_is_from": "the Materials Project"}, {"formula": "SiC", "space_group": "P6_3mc", "share_of_atoms": 0.125, "formation_energy_eV_per_atom": -0.3, "structure_is_from": "the Materials Project"}], "energy_above_that_mixture_meV_per_atom": 65}, "structure": {"cell": {"a": 3.229, "c": 12.333}, "sites": [["Nb", "4f", "1/3", "2/3", 0.597], ["Si", "2c", "1/3", "2/3", 0.25], ["C", "2a", 0, 0, 0]], "relaxed_in": "r²SCAN", "before_relaxation": {"source": "a calculated one from the Open Quantum Materials Database", "space_group": "P6_3/mmc", "cell": {"a": 3.231, "c": 12.452}, "sites": [["Nb", "4f", "1/3", "2/3", 0.597], ["Si", "2c", "1/3", "2/3", 0.25], ["C", "2a", 0, 0, 0]]}}, "notes_on_the_results": {"notes": ["The relaxed crystal is itself among the listed phases, one built by analogy with a form of Nb₂GeC.", "No lower state came from starting with parallel spins."]}, "run_times": {"relaxation_and_ground_state": ["The learned potential PET-MAD, first guess at the structure, which DFT may not use (8 atoms): 8 s on 4 vCPUs (AMD EPYC).", "r²SCAN single point, 5 runs (8 atoms): from 5 s (363 k-points, light settings) to 11 s (363 k-points, spin-polarised, light settings) on 4 vCPUs (AMD EPYC), summing to 40 s.", "r²SCAN relaxation (8 atoms, 432 k-points, 5 steps): 14 s on 4 vCPUs (AMD EPYC).", "r²SCAN single point with band energies (8 atoms, 576 k-points, bands at 184 k-points): 15 s on 4 vCPUs (AMD EPYC).", "Together these used 5.1 vCPU-minutes."]}}